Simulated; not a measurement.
{"title": "A matched pair for the selective deposition of Ru: Ru(EtCp)₂, with aniline as the inhibitor, on W(110) and on SiOCH", "precursor": "Ru(EtCp)₂ [bis(ethylcyclopentadienyl)ruthenium]", "inhibitor": "aniline", "co-reactant": "H₂ [hydrogen]", "series": ["Selective deposition: Ru(EtCp)₂ [bis(ethylcyclopentadienyl)ruthenium], after aniline, on two surfaces. The first is each member in turn, and the second is methylated amorphous SiO₂ (a model of SiOCH), with 2.8 Si–CH₃ and 1.4 OH per nm²", "Selective deposition: Ru(EtCp)₂ [bis(ethylcyclopentadienyl)ruthenium], after each inhibitor, on two surfaces. The first is bare W(110), and the second is methylated amorphous SiO₂ (a model of SiOCH), with 2.8 Si–CH₃ and 1.4 OH per nm²"], "method": "Plane-wave PAW DFT, on periodic slabs. Learned potentials quenched any glass and proposed the poses and paths, and r²SCAN+rVV10 refined the lowest, so it gives the structures, bond lengths and charges. The other functionals' energies are single points on those structures, with hybrids only where the slab has a gap. A lower pose or path may exist, and only a few sorts of first reaction were searched. On a layer those were up to three sorts at what is left of the surface, and one attack on the inhibitor.", "known_errors": "Such calculations failed our test of whether they predict a measured selectivity. A kinetic rule, which we fixed beforehand, turned their energies into a call of growth on one surface, on the other, or with no selectivity. It was right for 22 of 50 published cases (44%), where always saying “no selectivity” is right for 25. Of the 25 selective cases it got 6 and had 3 backwards, and it called 9 of the other 25 selective. Where all the functionals agreed it was right for 19 of 38. On 24 further cases it got 11, as does that same guess. This tests the slabs, the energies and that rule together, and says nothing of any one energy's accuracy. The simpler comparisons of rates that are given here weren't tested themselves, and neither they nor the methods' agreement should be read as a forecast of whether or where a film grows. Each surface is one small, ideal patch, which is taken to stay as it is. A rate is that of the most reactive site that was found, however scarce, so a face with few such sites can seem as reactive as one with many. Steps, grain boundaries, dirt, later reactions, the precursor's decomposition in the gas and the growth of nuclei are left out, so a ratio of first steps' rates isn't a film's selectivity. This method's transition states missed our check against measurements: r²SCAN+rVV10 put 18 of 19, mostly of small molecules on silicon and metals, lower against the gas than experiments do, and was off by 0.38 eV on average (76% of their mean size, or 3.7 decades in a rate at 250 °C), and rev-vdW-DF2 by 0.30 eV (59%). A second check judged r²SCAN+rVV10's mean errors by pass marks that we fixed beforehand. Its measurements are mostly of small molecules, and its desorptions mostly of weakly bound ones, near 200 K. The 55 free-energy barriers to desorption from metals were 22% off, mostly too high, which passes, but is no better than guessing one value for all (rev-vdW-DF2 was 30% off, mostly too low, and misses). Without Au and Ag r²SCAN+rVV10's error is 32%, which would miss. The 31 on bare oxides and graphite were 18% off, which passes (rev-vdW-DF2 was 29% off, and misses). The 20 prefactors of desorption were 1.5 decades off, mostly too high, which only just passes, but is no better than guessing one value for all. The 16 free-energy barriers to a first reaction on metals were 26% off, mostly too low, which misses (rev-vdW-DF2 was 26% off, mostly too low, and misses). The 14 free-energy barriers to a layer's decomposition on metals were 51% off, mostly too high, which misses, and is no better than guessing one value for all (rev-vdW-DF2 was 50% off, and misses). The worst was four times too high, in a perfect layer that left its fragments no free site, and 3 more layers gave no value. The 10 chances that a precursor reacts at a collision were 4.2 decades off, too high in 8, which misses, and is no better than guessing one value for all (rev-vdW-DF2 was 4.0 decades off, too high in 8, and misses). About half of those references are our estimates from the dose that saturates a face, whereas the calculation is for its best site. The 12 chances that H₂ or CH₄ reacts at a collision with a metal were 1.6 decades off, too high in 12, which passes (rev-vdW-DF2 was 1.0 decades off, too high in 10, and passes). The 43 full layers' densities were 27% off, which misses. On metals the outcome was right for 42 of 43 molecules that react on heating, and 18 of 27 that leave whole, which misses. Another 5 of its slowest cases hadn't ended. No rate was checked for a precursor of Mo, Ru or Hf, on a native oxide, or for any precursor on a layer. The SiOCH slab may not be in its lowest form. ", "definitions": "Energies are electronic ones, in eV, with no zero-point term. A binding energy, a top and a reaction energy count from the surface and the molecule apart, and are negative where they lie lower. A reaction's top is its highest saddle, or what stands in for one, and its products may lie higher still. Its barrier is that top above the whole molecule's bound state, as it's given. No barrier was searched between that state and the gas or a path's start, so the desorption barrier is taken as the binding's size. A reaction's values are those of the site where its path was followed, and its product may lie lower at another. A table of the fastest reaction's rates takes each method's own fastest at each temperature. But on a layer each reaction's way in from the gas was followed too, and gives the top where it's the harder step. A layer's loss counts from the intact layer, with any co-reactant apart. It's that of one of the better-held molecules, so a weaker one may go sooner, and the last ones later. A method that has no value for it is given r²SCAN+rVV10's in the fates. Those and the uptakes are a freshly dosed layer's, before any co-reactant. A star marks what is bound to the surface, and ·H a molecule or ligand that has taken up a hydrogen.", "rates": {"about": "Rates are by transition-state theory, from each named method's energies on r²SCAN+rVV10's structures, with a value for each temperature. The spread is the range of the methods' logarithms. rev-vdW-DF2 and optB88-vdW are close kin, so their agreement shows little. Gases are ideal, with their translation, rigid rotation, symmetry number and spin. Calculated vibrations are r²SCAN+rVV10's harmonic ones, of the whole molecule and of the surface's light atoms that it engages. A small imaginary one counts as real, and any under 50 cm⁻¹ is raised to that. Estimated vibrations come from a rule of ours, which turns a gas's rigid motions into soft vibrations and is fitted to calculated ones, so their prefactors are only typical ones. On 919 calculated states, most of them outside that fit, it misses the free energy's thermal part by 12% on average (about 13-fold in a rate at 280 °C), and by far more with bulky ligands, so it's shifted to match a like calculated state where there is one. For a bulky precursor that is bonded or reacting on an insulator's layer, that shift instead comes from fits of ours to how tightly its structure is held, made on about 4,000 calculated states. With each face left out in turn, they miss those states' thermal part by 5% on average (about threefold in a rate at 250 °C). They're less sure in the most crowded states, and at a top that is no saddle. On a conductor's layer the same fits are used, and are less sure, since they were made on insulators. They're corrected there by half of their mean miss on the clean face, for that precursor or else for others. Every site is taken to cover 0.2 nm², to match the calculated one, to ignore its neighbours and to trap each molecule that strikes it while it's empty. Desorption follows from that by detailed balance. “At once” marks a constant over kT/h, about 10¹³ s⁻¹, where this theory fails and no spread is given. A reaction's rate is how fast an unreacted site is converted for good, if that were its only reaction. A product can fall back until its by-product leaves, or until a further step uses it up, which is assumed to take a second. Only the time that a site spends unreacted is counted, so a rate can exceed that step's. A layer's group that leaves as a molecule counts as lost only once it's in the gas. An H atom that splits off an arriving molecule on a metal is assumed not to return. The rate includes the wait for a molecule, so it can't exceed the collisions, and methods that all reach that limit may still differ on the barrier. Tunnelling, other conformers and a weakly bound molecule's free gliding are left out, so the spread isn't the whole error. These are single steps on an ideal face, and not rates of growth.", "celsius": [150, 250, 350], "pressures_Pa": {"precursor": 10, "inhibitor": 100, "co-reactant": 100}}, "surfaces": {"W(110)": {"is": "bare W(110)", "work_function_eV": {"r²SCAN+rVV10": 4.99}}, "SiOCH": {"is": "methylated amorphous SiO₂ (a model of SiOCH), with 2.8 Si–CH₃ and 1.4 OH per nm²", "note": "This is one patch of 1.5 nm² of one glass, whose sites differ from each other and from other patches'. It has strained small rings, and hollows about 5 Å deep. Its methyls are all on top, where a real low-k film also has them inside, and often pores.", "slab's_band_edges_from_the_vacuum_eV": {"r²SCAN+rVV10": {"highest_filled": -7.73, "lowest_empty": -1.43}, "HSE06-D3(BJ)": {"highest_filled": -8.57, "lowest_empty": -1.24}}}}, "precursor_on_the_clean_surfaces": {"W(110)": {"cell": "1.13 nm², 64 atoms before the gas, 3×3 k-points and 510 eV", "doubts": ["Some of these results are doubtful; see the notes after them."], "whole_molecule": {"held_by": "4 bonds between its Ru and the face's W and 10 bonds between its C and the face's W", "shortest_distances_Å": {"its Ru to the face's W": 2.47, "its C to the face's W": 2.15}, "its_most_stretched_bond": "Ru–C, by 53%", "bader_charge_of_the_bound_molecule_e": -2.19, "binding_energy_eV": {"r²SCAN+rVV10": -4.36, "rev-vdW-DF2": -3.82, "optB88-vdW": -3.54, "spread": "0.82 eV (19%)"}, "vibrations": "calculated"}, "fastest_reaction_by_r²SCAN+rVV10_at_250_C": {"equation": "Ru(EtCp)₂ → C₁₄H₁₇Ru* + H*, by C–H scission", "doubts": ["Some of these results are doubtful; see the notes after them."], "sort": "scission of one of its C–H bonds", "lengths_at_its_top_Å": {"C–H, parting": 1.49}, "bader_charge_of_the_gas's_atoms_at_its_end_e": -2.66, "vibrations": "calculated", "log10_prefactor_per_second_at_250_C": 13.3, "notes_on_the_results": {"doubts": ["On its path the molecule comes near its periodic image, so the values include that contact."]}}, "log10_rate_of_the_fastest_reaction_per_site_per_second": {"r²SCAN+rVV10": [4.2, 4.1, 4.1], "rev-vdW-DF2": [4.2, 4.1, 4.1], "optB88-vdW": [4.2, 4.1, 4.1], "spread": [0.0, 0.0, 0.0]}, "other_reactions": [{"equation": "Ru(EtCp)₂ → Ru(EtCp)* + EtCp*", "doubts": ["Some of these results are doubtful; see the notes after them."], "notes_on_the_results": {"doubts": ["At 250 °C its product mostly falls back.", "One of its bonds parts where no saddle was located, so its saddle is that of another stage.", "On its path the molecule comes near its periodic image, so the values include that contact."]}}], "notes_on_the_results": {"doubts": ["The bound molecule comes within 2.7 Å of its periodic image, so its energy includes that contact.", "The bound molecule has a bond far longer than in the gas (Ru–C, by 53%), so it's only loosely called whole. Its binding, and the barriers that count from it, are those of a molecule that has already opened or partly come apart."]}}, "SiOCH": {"cell": "1.45 nm², 109 atoms before the gas, 1×1 k-points and 540 eV", "whole_molecule": {"held_by": "no bond or hydrogen bond, going by distances", "shortest_distances_Å": {"its C to the face's H": 2.1}, "bader_charge_of_the_bound_molecule_e": 0.03, "binding_energy_eV": {"r²SCAN+rVV10": -0.84, "rev-vdW-DF2": -0.77, "optB88-vdW": -1.1, "HSE06-D3(BJ)": -0.97, "ωB97M-V": -0.9, "spread": "0.33 eV (39%)"}, "vibrations": "calculated", "desorption": {"log10_prefactor_per_second_at_250_C": 17.3, "log10_rate_constant_per_second": {"r²SCAN+rVV10": [8.6, 10.3, 11.4], "rev-vdW-DF2": [9.3, 10.9, 11.9], "optB88-vdW": [5.5, 7.8, 9.3], "HSE06-D3(BJ)": [7.0, 9.0, 10.3], "ωB97M-V": [7.8, 9.6, 10.8], "spread": [3.8, 3.1, 2.6]}}}, "fastest_reaction_by_r²SCAN+rVV10_at_250_C": {"equation": "O–H* + Ru(EtCp)₂ → O–Ru(EtCp)* + EtCpH", "doubts": ["Some of these results are doubtful; see the notes after them."], "sort": "exchange of its EtCp with the face's O–H", "lengths_at_its_top_Å": {"O–H, parting": 1.24, "H–C, forming": 1.35, "Ru–O, forming": 2.17}, "reaction_energy_with_the_by_product_in_the_gas_eV": {"r²SCAN+rVV10": 1.98, "rev-vdW-DF2": 1.89, "optB88-vdW": 1.57, "HSE06-D3(BJ)": 1.96, "ωB97M-V": 2.02, "spread": "0.45 eV (23%)"}, "desorption_barrier_of_the_by_product_eV": {"r²SCAN+rVV10": 1.73, "rev-vdW-DF2": 1.62, "optB88-vdW": 1.71, "HSE06-D3(BJ)": 1.57, "ωB97M-V": 1.57, "spread": "0.16 eV (9%)"}, "vibrations": "calculated", "log10_prefactor_per_second_at_250_C": 12.2, "notes_on_the_results": {"doubts": ["A stretch of its way has no located saddle, and a higher one may lie there."]}}, "log10_rate_of_the_fastest_reaction_per_site_per_second": {"r²SCAN+rVV10": [-18.6, -14.5, -11.5], "rev-vdW-DF2": [-17.8, -13.6, -10.9], "optB88-vdW": [-13.9, -10.6, -8.3], "HSE06-D3(BJ)": [-18.7, -14.3, -11.4], "ωB97M-V": [-19.5, -15.1, -12.5], "spread": [5.6, 4.5, 4.2]}}}, "inhibitor_on_the_clean_surfaces": {"W(110)": {"cell": "1.13 nm², 64 atoms before the gas, 3×3 k-points and 510 eV", "whole_molecule": {"held_by": "10 bonds between its C and the face's W and 1 bond between its N and the face's W", "shortest_distances_Å": {"its C to the face's W": 2.19, "its N to the face's W": 2.28}, "its_most_stretched_bond": "C–C, by 6%", "bader_charge_of_the_bound_molecule_e": -1.12, "binding_energy_eV": {"r²SCAN+rVV10": -3.68, "rev-vdW-DF2": -3.2, "optB88-vdW": -2.91, "spread": "0.77 eV (21%)"}, "vibrations": "calculated", "desorption": {"log10_prefactor_per_second_at_250_C": 19.5, "log10_rate_constant_per_second": {"r²SCAN+rVV10": [-24.6, -16.1, -10.4], "rev-vdW-DF2": [-18.8, -11.5, -6.5], "optB88-vdW": [-15.3, -8.7, -4.2], "spread": [9.3, 7.4, 6.2]}}}, "fastest_reaction_by_r²SCAN+rVV10_at_250_C": {"equation": "aniline → NHPh* + H*, by N–H scission", "doubts": ["Some of these results are doubtful; see the notes after them."], "sort": "scission of its N–H bond", "lengths_at_its_top_Å": {"N–H, parting": 1.38}, "bader_charge_of_the_gas's_atoms_at_its_end_e": -1.82, "barrier_eV": {"r²SCAN+rVV10": 0.92, "rev-vdW-DF2": 0.89, "optB88-vdW": 0.91, "spread": "0.03 eV (3%)"}, "top_eV": {"r²SCAN+rVV10": -2.77, "rev-vdW-DF2": -2.31, "optB88-vdW": -2.0, "spread": "0.77 eV (28%)"}, "vibrations": "calculated", "log10_prefactor_per_second_at_250_C": 13.5, "notes_on_the_results": {"doubts": ["By r²SCAN+rVV10 at 250 °C its H could return within a second, so its rate holds only if that H is carried off.", "Its reaction energy is that of a lower form of the product, to which no way was calculated."]}}, "log10_rate_of_the_fastest_reaction_per_site_per_second": {"r²SCAN+rVV10": [4.4, 5.3, 5.3], "rev-vdW-DF2": [4.8, 5.3, 5.3], "optB88-vdW": [4.5, 5.3, 5.3], "spread": [0.4, 0.0, 0.0]}, "other_reactions": [{"equation": "aniline → C₆H₆N* + H*, by C–H scission"}]}, "SiOCH": {"cell": "1.45 nm², 109 atoms before the gas, 1×1 k-points and 540 eV", "whole_molecule": {"held_by": "1 hydrogen bond between its N and the face's H and 1 hydrogen bond between its H and the face's O", "shortest_distances_Å": {"its N to the face's H": 1.87, "its H to the face's O": 2.24}, "bader_charge_of_the_bound_molecule_e": 0.06, "binding_energy_eV": {"r²SCAN+rVV10": -0.93, "rev-vdW-DF2": -0.91, "optB88-vdW": -1.13, "HSE06-D3(BJ)": -1.05, "ωB97M-V": -0.98, "spread": "0.22 eV (24%)"}, "vibrations": "calculated", "desorption": {"log10_prefactor_per_second_at_250_C": 17.6, "log10_rate_constant_per_second": {"r²SCAN+rVV10": [7.8, 9.7, 10.9], "rev-vdW-DF2": [8.1, 9.9, 11.1], "optB88-vdW": [5.4, 7.8, 9.3], "HSE06-D3(BJ)": [6.3, 8.5, 9.9], "ωB97M-V": [7.2, 9.2, 10.5], "spread": [2.7, 2.1, 1.8]}}}, "fastest_reaction_by_r²SCAN+rVV10_at_250_C": {"equation": "aniline → NHPh* + H*, by N–H scission, opening one of the face's Si–O bonds", "doubts": ["Some of these results are doubtful; see the notes after them."], "sort": "scission of its N–H bond", "lengths_at_its_top_Å": {"N–H, parting": 1.48, "O–Si, parting": 1.95, "H–O, forming": 1.08, "N–Si, forming": 1.84}, "bader_charge_of_the_gas's_atoms_at_its_end_e": -0.11, "barrier_eV": {"r²SCAN+rVV10": 1.51, "rev-vdW-DF2": 1.56, "optB88-vdW": 1.6, "HSE06-D3(BJ)": 1.48, "ωB97M-V": 1.52, "spread": "0.12 eV (8%)"}, "top_eV": {"r²SCAN+rVV10": 0.58, "rev-vdW-DF2": 0.65, "optB88-vdW": 0.48, "HSE06-D3(BJ)": 0.43, "ωB97M-V": 0.53, "spread": "0.22 eV (38%)"}, "vibrations": "calculated", "log10_prefactor_per_second_at_250_C": 12.2, "notes_on_the_results": {"doubts": ["By r²SCAN+rVV10 at 250 °C its product mostly falls back, so its rate rests on the assumed further step, and would be higher if that is quicker."]}}, "log10_rate_of_the_fastest_reaction_per_site_per_second": {"r²SCAN+rVV10": [-7.3, -8.1, -7.2], "rev-vdW-DF2": [-9.6, -8.7, -7.4], "optB88-vdW": [-7.5, -7.0, -5.9], "HSE06-D3(BJ)": [-6.1, -7.3, -6.7], "ωB97M-V": [-6.7, -7.5, -7.1], "spread": [3.5, 1.7, 1.5]}, "other_reactions": [{"equation": "OH* + aniline → NHPh* + H₂O", "r²SCAN+rVV10": {"reaction_energy_with_the_by_product_in_the_gas_eV": 0.24}}]}}, "inhibitor_layers": {"W(110)": {"form": "a layer of C₆H₆N from aniline, held by N–W and C–W bonds (aniline → C₆H₆N* + ½ H₂)", "molecules_in_the_cell": 4, "molecules_per_nm2": 2.7, "height_Å": 3.5, "bonds_to_the_face": {"N–W": {"for_each_molecule": 2.0, "mean_Å": 2.21}, "C–W": {"for_each_molecule": 6.0, "mean_Å": 2.4}}, "share_of_the_face_hidden_from_above": 0.9, "widest_opening_from_above_Å": 1.9, "widest_opening_with_one_missing_Å": 4.2, "energy_of_adding_the_first_eV": {"r²SCAN+rVV10": -3.16, "rev-vdW-DF2": -2.84, "optB88-vdW": -2.62, "spread": "0.54 eV (17%)"}, "loss_by_H₂": {"equation": "C₆H₆N* + H₂ → aniline + H*", "doubts": ["Some of these results are doubtful; see the notes after them."], "note": "In r²SCAN+rVV10 its top is crossed far faster than this, and the rate is set by the escape of what leaves.", "reaction_energy_with_the_by_product_in_the_gas_eV": {"rev-vdW-DF2": 1.9, "optB88-vdW": 1.74}, "vibrations": "calculated", "notes_on_the_results": {"doubts": ["Its path passes through a minimum at -1.43 eV in r²SCAN+rVV10, and its rate includes the wait there, with another state's vibrations standing in for that minimum's.", "The layer is crowded, in that its weakest molecule gains 1.6 eV less than a lone one in r²SCAN+rVV10. Any one molecule's loss can relieve that, so a fast loss may only thin the layer."]}}}, "SiOCH": {"form": "a layer of C₆H₆N and H from aniline, held by N–Si bonds, in which each molecule has opened one of the face's own bonds (aniline → C₆H₆N* + H*)", "doubts": ["Some of these results are doubtful; see the notes after them."], "height_Å": 5.3, "bonds_to_the_face": {"N–Si": {"for_each_molecule": 1.0, "mean_Å": 1.73}}, "hydrogen_bonds": {"the face's O–H to its N": {"for_each_molecule": 0.2, "mean_Å": 1.81}}, "share_of_the_face_hidden_from_above": 0.88, "widest_opening_from_above_Å": 2.2, "widest_opening_with_one_missing_Å": 3.1, "face's_protons_left_in_the_cell": {"O–H": 8}, "energy_of_adding_the_first_eV": {"r²SCAN+rVV10": -0.95, "rev-vdW-DF2": -0.88, "optB88-vdW": -1.04, "HSE06-D3(BJ)": -1.04, "ωB97M-V": -0.98, "spread": "0.16 eV (17%)"}, "notes_on_the_results": {"doubts": ["By r²SCAN+rVV10 this form wouldn't be taken up in 100 s at 100 Pa and then stay for a second, between 100 and 300 °C, so the layer may not form.", "Its first molecule's energy is -0.95 eV in r²SCAN+rVV10, where the separate calculation of its reactions on the clean face gave -0.54, at another site or in another pose or cell.", "The layer with a hole lies 0.5 eV above the best packing of as many molecules, and one of its face's atoms is 3.3 Å from its place on the clean face. So the hole may be more reactive than a site that was never filled."]}}}, "precursor_on_a_full_layer": {"W(110)": {"cell": "1.48 nm², with 136 atoms in the slab and its layer, 2×2 k-points and a cutoff of 510 eV", "whole_molecule": {"held_by": "no bond or hydrogen bond, going by distances", "shortest_distances_Å": {"its H to an inhibitor's H": 1.99}, "height_of_its_Ru_above_the_undisturbed_layer's_highest_heavy_atom_Å": 1.4, "bader_charge_of_the_bound_molecule_e": -0.01, "binding_energy_eV": {"r²SCAN+rVV10": -1.03, "rev-vdW-DF2": -0.87, "optB88-vdW": -1.18, "spread": "0.31 eV (30%)"}, "vibrations": "estimated", "desorption": {"log10_prefactor_per_second_at_250_C": 18.2, "log10_rate_constant_per_second": {"r²SCAN+rVV10": [7.3, 9.4, 10.8], "rev-vdW-DF2": [9.1, 10.9, 12.1], "optB88-vdW": [5.5, 8.0, 9.6], "spread": [3.6, 2.9, 2.5]}}}, "fastest_reaction_by_r²SCAN+rVV10_at_250_C": {"equation": "Ru(EtCp)₂ → C₁₄H₁₇Ru* + H*, by C–H scission", "doubts": ["Some of these results are doubtful; see the notes after them."], "sort": "scission of one of its C–H bonds", "lengths_at_its_top_Å": {"C–H, parting": 1.4}, "barrier_eV": {"r²SCAN+rVV10": 1.46, "rev-vdW-DF2": 1.62, "optB88-vdW": 1.89, "spread": "0.43 eV (29%)"}, "reaction_energy_eV": {"r²SCAN+rVV10": -0.6, "rev-vdW-DF2": -0.21, "optB88-vdW": -0.29, "spread": "0.39 eV (65%)"}, "vibrations": "estimated", "log10_prefactor_per_second_at_250_C": 11.9, "notes_on_the_results": {"doubts": ["By r²SCAN+rVV10 at 250 °C its H could return within a second, so its rate holds only if that H is carried off.", "The search moved inhibitors by up to 2.2 Å across the face, and the energies include that. No barrier to those moves was calculated, so the layer may block more than this shows."]}}, "log10_rate_of_the_fastest_reaction_per_site_per_second": {"r²SCAN+rVV10": [-5.5, -5.0, -4.5], "rev-vdW-DF2": [-9.3, -8.0, -7.1], "optB88-vdW": [-8.8, -7.6, -6.8], "spread": [3.8, 3.0, 2.6]}, "other_reactions": [{"equation": "[C₆H₅N]H* + Ru(EtCp)₂ → [C₆H₅N]Ru(EtCp)* + EtCpH, where the inhibitor's group is in square brackets", "doubts": ["Some of these results are doubtful; see the notes after them."], "r²SCAN+rVV10": {"reaction_energy_with_the_by_product_adsorbed_eV": 2.5}, "notes_on_the_results": {"doubts": ["The surface without what leaves has no sound energy, so the rate takes that leaving to be free."]}}]}, "SiOCH": "It wasn't calculated, since this layer isn't shown to stay at any of these temperatures, by any of the methods."}, "precursor_on_a_layer_with_one_molecule_missing": {"W(110)": {"cell": "1.48 nm², with 123 atoms in the slab and its layer, 2×2 k-points and a cutoff of 510 eV", "not_searched": ["No further reaction was searched, since in the learned potential the precursor reacts freely with the face itself."], "whole_molecule": {"held_by": "no bond or hydrogen bond, going by distances", "shortest_distances_Å": {"its Ru to an inhibitor's H": 2.93}, "height_of_its_Ru_above_the_undisturbed_layer's_highest_heavy_atom_Å": 2.8, "bader_charge_of_the_bound_molecule_e": -0.04, "binding_energy_eV": {"r²SCAN+rVV10": -1.11, "rev-vdW-DF2": -0.94, "optB88-vdW": -1.18, "spread": "0.24 eV (22%)"}, "vibrations": "estimated", "desorption": {"log10_prefactor_per_second_at_250_C": 18.2, "log10_rate_constant_per_second": {"r²SCAN+rVV10": [6.3, 8.6, 10.1], "rev-vdW-DF2": [8.4, 10.3, 11.6], "optB88-vdW": [5.5, 7.9, 9.6], "spread": [2.9, 2.4, 2.0]}}}, "fastest_reaction_by_r²SCAN+rVV10_at_250_C": {"equation": "Ru(EtCp)₂ → C₁₄H₁₇Ru* + H*, by C–H scission", "doubts": ["Some of these results are doubtful; see the notes after them."], "sort": "scission of one of its C–H bonds", "lengths_at_its_top_Å": {"C–H, parting": 1.66}, "reaction_energy_eV": {"r²SCAN+rVV10": -1.21, "rev-vdW-DF2": -0.99, "optB88-vdW": -1.06, "spread": "0.22 eV (18%)"}, "vibrations": "estimated", "log10_prefactor_per_second_at_250_C": 12.6, "notes_on_the_results": {"doubts": ["By r²SCAN+rVV10 at 250 °C its H could return within a second, so its rate holds only if that H is carried off.", "Its saddle wasn't followed down to the reactants and the products.", "Its own way in had a hump, which isn't counted, since in the learned potential another pose gets to the face more easily. No path between the two was searched."]}}}, "SiOCH": "It wasn't calculated, since this layer isn't shown to stay at any of these temperatures, by any of the methods."}, "comparison": {"about": "These are calculated steps on ideal slabs, and no forecast of whether or where a film grows, even where the methods agree. A rule that we built on such steps called 22 of 50 published cases of selective deposition rightly (44%), where always saying “no selectivity” gets 25. What follows comes from the same states as the rates above. The precursor's uptake is how often an empty site gains it for at least a second. Where the bound molecule stays that long, every collision is assumed to count, less any that a calculated saddle before that state turns back. Otherwise it's the collisions times the chance of its likeliest reaction that leaves its central atom there. It has a range where a product can fall back or carry that atom off, or where the whole molecule, if it ignored its neighbours, would fill most sites but leaves within a second, as the further step that uses that state up takes a second or no time. Where r²SCAN+rVV10 has a by-product leave within that second, its calculated exit is the further step, and gives no range. By our own criterion the inhibitor stays where a lone molecule takes the layer's form within 100 s at 100 Pa, and then can't return to the gas within a second. A form that loses an H to a metal, or an acidic one to a bare metallic nitride's N or a metal's adsorbed O (whose hop to the metal is assumed), stays instead unless it's over 0.2 eV uphill in free energy, with that H adsorbed or gone as H₂ at 0.1 Pa, and always where we lack the H's energy. The layer is then taken to be complete, unless heat removes one of its molecules, or takes one over the top of a scission on a metal (other than a β hydrogen's), within a second, which may only thin it, and the precursor then has no rate. Nor has it where a form that wouldn't last crosses such a top, or loses one of two fragments other than H, sooner than it returns to the gas. Otherwise, where no form stays the surface is taken to be clean, though a few molecules may still break there, and where only another form does, whose layer wasn't calculated, the precursor has no rate. A layer is full by our own cut-off on what a further molecule gains, and a missing molecule's site is as it was before the inhibitor came. Further bonds, cross-links and reactions of a molecule's leftover ligands are left out, and only a few sorts of loss were searched. A form that has given off a by-product is assumed not to return, though on a hydroxylated oxide it might, by taking a neighbouring OH's proton.", "the_inhibitor's_fate": {"W(110)": {"note": "These leave out its decomposition, which has no calculated rate.", "r²SCAN+rVV10": ["stays unless it decomposes", "stays unless it decomposes", "stays unless it decomposes"], "rev-vdW-DF2": ["stays unless it decomposes", "stays unless it decomposes", "stays unless it decomposes"], "optB88-vdW": ["stays unless it decomposes", "stays unless it decomposes", "stays unless it decomposes"]}, "SiOCH": {"r²SCAN+rVV10": ["doesn't stay by the paths that were found", "doesn't stay by the paths that were found", "doesn't stay"], "rev-vdW-DF2": ["doesn't stay by the paths that were found", "doesn't stay by the paths that were found", "doesn't stay"], "optB88-vdW": ["doesn't stay by the paths that were found", "doesn't stay by the paths that were found", "doesn't stay"], "HSE06-D3(BJ)": ["doesn't stay by the paths that were found", "doesn't stay by the paths that were found", "doesn't stay"], "ωB97M-V": ["doesn't stay by the paths that were found", "doesn't stay by the paths that were found", "doesn't stay"]}}, "log10_of_the_precursor's_uptake_on_W(110)_over_that_on_SiOCH": {"without the inhibitor": {"r²SCAN+rVV10": ["18.8 to 22.8", 18.6, 15.6], "rev-vdW-DF2": ["19.1 to 22.0", 17.8, 15.0], "optB88-vdW": ["14.4 to 18.1", 14.7, 12.4], "spread": [4.7, 3.9, 3.2]}}, "at_250_C": {"the inhibitor": "By r²SCAN+rVV10, on W(110) the inhibitor stays unless it decomposes, and on SiOCH it doesn't stay by the paths that were found. On W(110) no rate is given for the layer's loss by heat. ", "without the inhibitor": "By r²SCAN+rVV10, on W(110) the precursor binds by 4.4 eV and stays, and is assumed to be taken up at every collision, which is an upper limit, as any barrier on its way in is left out. On W(110) its bound state already has a bond far longer than in the gas, and so is partly reacted. On SiOCH the precursor is taken up by reacting (O–H* + Ru(EtCp)₂ → O–Ru(EtCp)* + EtCpH), at under 10^-10 s⁻¹. On SiOCH part of that reaction's way has no calculated top, so the rate may be too high. Its calculated uptake is at least tenfold faster on W(110) by all 3 methods."}}, "run_times": {"about": "Measured hours of all the calculations that this pair draws on, most of which other records share. A card is a GPU.", "programs": ["dft", "dft", "PET-MAD-S 1.6.0", "simple-dftd3 1.7"], "r²SCAN+rVV10": {"core_hours": 1358.96, "card_hours": 0.04}, "rev-vdW-DF2": {"core_hours": 119.34}, "optB88-vdW": {"core_hours": 171.83}, "HSE06-D3(BJ)": {"core_hours": 0.24, "card_hours": 0.1}, "ωB97M-V": {"core_hours": 0.56, "card_hours": 0.22}, "searches, and other runs": {"core_hours": 515.81, "card_hours": 0.24}}}